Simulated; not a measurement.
{"formula": "BaPd3Sn2", "space_group": "P6mm", "property": "surface energy and work function", "of": {"face": "(1 1 -2 1)", "terminations": ["Pd2Sn2, with Ba at 0.49 Å beneath it as cut", "Pd, with Ba at 0.76 Å beneath it as cut"]}, "method": {"name": "r²SCAN on a slab", "program": "dft", "known_error": "In our r²SCAN tests, work functions were 0.2 eV too low on average and up to 0.7 (37 faces of 16 crystals), and five elements' mean surface energies within 21% of measurement; compounds' are untested."}, "notes": ["The surface stress is rough: in our test on one face of a metal, it went from 0.8 to 1.9 N/m with the mesh and the thickness.", "The slab's two sides differ, so its energy and stress are their means, and any pair of numbers is in the order of the terminations.", "The slab is bare and stoichiometric. A learned potential (PET-OMat) chose its cut and starting positions, from which r²SCAN relaxed it, with its middle held. A reconstruction may have been missed, and no other thickness was tried.", "The values leave out spin–orbit coupling."], "caution": "Some of these results are doubtful; see the notes after them.", "values": {"mean_surface_energy_J_per_m2": 0.71, "work_function_eV": [3.68, 3.28], "mean_tensile_surface_stress_averaged_over_directions_N_per_m": 2.0, "outer_atoms_move_out_from_slab_middle_A": [{"Sn": 0.18, "Pd": -0.24}, {"Pd": -0.44}]}, "structure": {"cell": {"a": 6.104, "c": 4.199}, "sites": [["Ba", "1a", 0, 0, 0], ["Pd", "3c", 0.5, 0, 0.3061], ["Sn", "2b", "1/3", "2/3", 0.7945]], "relaxed_in": "r²SCAN", "starting_structure": "a calculated one, made by putting other elements into a structure from the Materials Project or the Crystallography Open Database and relaxing it with the learned potential PET-OMat", "slab": {"atoms": 30, "thickness_A": 12.3, "surface_cell": {"a": 7.41, "b": 7.41, "gamma": 91.0}}}, "ground_state": {"method": "r²SCAN", "program": "dft", "energy_above_hull_meV_per_atom": 42, "magnetic_order": "none"}, "notes_on_the_results": {"notes": ["Relaxing moves Ba atoms by up to 1.2 Å, so the values are of a face that has rearranged, and may no longer end as it was cut.", "The cut breaks 10.9 Pd–Sn (2.70 to 2.78 Å), 7.3 Ba–Pd (3.31 Å), 7.3 Ba–Sn (3.63 Å), 7.3 Pd–Pd (3.05 Å) and 1.8 Ba–Ba (4.20 Å) bonds per nm², for the two new faces together.", "Another cut of this face gives 0.67 J/m², as the mean of its two sides."]}, "run_times": {"this_property": ["The learned potential PET-OMat, first guess at the structure, which DFT may not use (6 atoms): 9 s on 4 vCPUs (Intel Xeon).", "The learned potential PET-OMat, screening and relaxations of candidate slabs, 3 runs (at most 112 atoms): from 48 s (1 face) to 3.4 min (11 faces) on 16 vCPUs (Intel Xeon), summing to 5.1 min.", "r²SCAN relaxation in a fixed cell, 5 runs (cell with vacuum): from 15 s (24 atoms, 36 k-points, 4 steps) to 2.5 min (48 atoms, 24 k-points, 5 steps) on 16 vCPUs, summing to 5.2 min.", "r²SCAN single point, 7 runs: from 20 s (12 atoms, 864 k-points) to 86 s (48 atoms, 54 k-points, cell with vacuum) on 16 vCPUs, summing to 5.3 min.", "r²SCAN single point, 2 runs (6 atoms): 25 s (1,296 k-points) and 1.9 min (1,728 k-points) on 4 vCPUs (Intel Xeon).", "Together these used 4.3 vCPU-hours.", "These runs were for 5 cuts of its faces together."]}}